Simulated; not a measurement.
{"formula": "YCo6Sn6", "space_group": "P6/mmm", "property": "Bader charges", "method": {"name": "r²SCAN, with Bader's analysis of the density", "program": "our DFT code", "known_error": "In our tests on over 100 crystals, our DFT code's and VASP's mean charges of an element differed by 0.01 e in the median, and by about 0.3 e at most, in perchlorates, where our DFT code's match a calculation with all the electrons."}, "notes": ["Sites are numbered by element in the order of the structure's list, and are given only where an element's atoms differ by 0.05 e or more.", "A Bader charge is not an oxidation state: in a salt it's usually smaller, and in an alloy it also counts how the atoms share the space.", "Our own script averages the atoms' charges, and gives any maximum of the density on a bond between two like atoms of a non-metal or metalloid to those atoms.", "Electrons between the atoms, as in an electride, count as an atom's unless the density has a maximum there.", "The values leave out spin–orbit coupling.", "The remaining notes are on the crystal's structure and ground state.", "r²SCAN puts the magnetic metals Cr, Fe and Co too low in energy beside many of their compounds, so one that has been made can seem unstable, most of all where that element is among its competing phases. r²SCAN puts grey tin, the reference for Sn, about 0.1 eV per atom too far below white tin, the metal (against the real difference in Mehl et al., arXiv:2010.07168). So a metal's formation energy can be about 0.1 eV too high for each Sn atom, as our fit to measured intermetallics also finds, with a wide scatter. That changes its energy above the hull only where elemental Sn is a competing phase.", "r²SCAN can give a metal moments that are too large, or that the real one lacks, and can choose the wrong order."], "structure": {"cell": {"a": 5.396, "c": 8.644}, "sites": [["Y", "1a", 0, 0, 0], ["Co", "6i", 0.5, 0, 0.2474], ["Sn", "2c", "1/3", "2/3", 0], ["Sn", "2d", "1/3", "2/3", 0.5], ["Sn", "2e", 0, 0, 0.337]], "relaxed_in": "r²SCAN", "starting_structure": "a guess, made by putting other elements into another crystal's structure, and relaxing or resizing it with learned potentials"}, "values": {"mean_charges_e": {"Y": 1.55, "Co": -0.2, "Sn": -0.06}, "charges_of_unlike_sites_e": {"Sn1": -0.24, "Sn2": 0.2, "Sn3": -0.14}, "mean_basin_volumes_Å3": {"Y": 15.0, "Co": 13.5, "Sn": 20.3}}, "ground_state": {"method": "r²SCAN", "program": "our DFT code", "energy_above_hull_meV_per_atom": 113, "magnetic_order": "antiferromagnetic"}, "run_times": {"this_property": ["Our DFT code, r²SCAN single point with Bader charges (13 atoms, 486 k-points, spin-polarised): 82 s on 16 vCPUs (Intel Xeon)."]}}